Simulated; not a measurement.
{"formula": "SrMnInBr5", "space_group": "C2/c", "property": "magnetic ground state among collinear orders", "method": {"name": "r²SCAN+U+rVV10 (U = 1.7 eV on Mn)", "program": "dft", "known_error": "On oxides and halides with a U in our tests, it told rightly whether a magnet has a net moment or is an antiferromagnet in 158 of 184, missed measured ordered moments by 0.3 μB on average, and gave an order to 10 of 11 that really have none. Its competing phases and elements may have used any of our builds. Put on one zero, their energies agreed within 0.13 meV per atom in nine of ten, but about one magnetic run in fifty ended in another state."}, "notes": ["The moments are spins alone, and a site's is that within a sphere whose radius is about 0.4 of its atom's shortest bond.", "In our tests on five chlorides and bromides, the gap in r²SCAN with a U was up to 1.5 eV too narrow."], "caution": "Some of these results are doubtful; see the notes after them.", "structure": {"cell": {"a": 9.407, "b": 12.78, "c": 10.293, "beta": 112.19}, "sites": [["Sr", "4a", 0, 0, 0], ["Mn", "4e", 0, 0.3211, 0.25], ["In", "4e", 0, 0.6494, 0.25], ["Br", "4e", 0, 0.8894, 0.25], ["Br", "8f", 0.1381, 0.2086, 0.1345], ["Br", "8f", 0.1718, 0.4301, 0.4532]], "relaxed_in": "r²SCAN+U+rVV10 (U = 1.7 eV on Mn)", "starting_structure": "a calculated one from the Alexandria database"}, "values": {"magnetic_order": "antiferromagnetic", "kind_of_order_is_decided_in_this_method": false, "net_moment_μB_per_formula_unit": 0.0, "site_moments_μB": {"Mn": [4.44, -4.44]}, "list_of_orders": [{"order": "spins opposed in half of the Mn–Mn pairs at 5.80 Å and none at 6.88 Å", "energy_meV_per_magnetic_atom": -0.4}, {"order": "spins opposed in none of the Mn–Mn pairs at 5.80 Å and half at 6.88 Å", "energy_meV_per_magnetic_atom": -0.3}, {"order": "spins opposed in all of the Mn–Mn pairs at 5.80 Å and half at 6.88 Å", "energy_meV_per_magnetic_atom": -0.3}, {"order": "spins opposed in half of the Mn–Mn pairs at 5.80 Å and all at 6.88 Å", "energy_meV_per_magnetic_atom": -0.3}, {"order": "the ground state's order (spins opposed in all of the Mn–Mn pairs at 5.80 Å and all at 6.88 Å)", "energy_meV_per_magnetic_atom": -0.2}, {"order": "parallel spins", "energy_meV_per_magnetic_atom": 0}]}, "ground_state": {"method": "r²SCAN+U+rVV10", "program": "dft", "energy_above_hull_meV_per_atom": 89}, "notes_on_the_results": {"notes": ["By their coarse meshes of k-points, the list's energies can be several meV off.", "The lowest orders that were compared lie within 1 meV per magnetic atom of each other, so in this method the crystal would order only below about 10 K, if at all, unless other pairs of spins couple more strongly.", "The magnetic order is undecided, since the lowest states are too close to rank with confidence. One of them has a net moment of 5.0 μB per formula unit, and the values are for another. Spins are opposed in all of the Mn–Mn pairs at 5.80 Å and in all at 6.88 Å. The spins form alternating (001) layers, 4.8 Å apart.", "This is the lowest state found from nine collinear starts. The list's distances and energies, per Mn, are from rougher runs with fewer k-points, on the structure relaxed from parallel spins. With the full k-points, and relaxed only where that promised a gain, this state lies 0.2 meV per Mn below parallel spins. Relaxing this order promised next to no gain, so its structure is the one to which the parallel start relaxed. The order that is lowest in the list has no final run to set against this one, so the pattern of the opposed spins is in doubt. The gap depends on the order: in r²SCAN+U+rVV10 and on the same k-points, another state, with a net moment of 5.0 μB per formula unit, has a gap that is 0.06 eV narrower. The list leaves out further states, from −0.2 up."]}}